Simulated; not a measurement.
{"formula": "Cs2PbO3", "space_group": "Cmcm", "property": "Seebeck coefficient against doping and temperature", "of": {"carriers": "holes"}, "method": {"name": "Boltzmann equation at a constant relaxation time, on r²SCAN's bands with spin–orbit coupling", "program": "The DFT code and BoltzTraP2 26.3.1", "known_error": "In our only tests with gaps over 1 eV in r²SCAN, on three oxides and TiCoSb, whose gaps reach 2.2 eV, it fell short of all 14 measured coefficients, typically by a third."}, "notes": ["BoltzTraP2 interpolated the bands from 60 k-points that symmetry leaves distinct, and misses further points near the edges by about 2 meV.", "Each mass is that of one parabolic band with as many holes and the same conductivity or Seebeck coefficient.", "The values without an axis are for grains of all orientations side by side.", "While one sign of carrier conducts, the coefficient depends on how the relaxation time changes with energy, and not on its length. The second set of values has scattering in proportion to the density of states, which in doped crystals missed measurements by more, nearly always falling short, and sometimes had the wrong sign.", "Doping only moves the Fermi level in the static crystal's bands, which is crude at 10²¹ per cm³. Phonon drag and polarons are left out, and whether the crystal can be so doped or so heated isn't calculated.", "The remaining notes are on the crystal's structure and ground state.", "The gap in r²SCAN is typically 20 to 30% too narrow, by our tests."], "caution": "Some of these results are doubtful; see the notes after them.", "values": {"net_doping_per_cm3": [1e+18, 1e+19, 1e+20, 1e+21], "seebeck_coefficient_microvolt_per_K": {"300 K": [741, 543, 345, 152], "600 K": [828, 630, 432, 237], "900 K": [879, 681, 483, 287]}, "seebeck_coefficient_with_scattering_by_density_of_states_microvolt_per_K": {"300 K": [703, 504, 306, 111], "600 K": [787, 589, 390, 195], "900 K": [848, 650, 452, 257]}, "seebeck_coefficient_by_axis_microvolt_per_K": {"a": {"300 K": [744, 545, 349, 176], "600 K": [895, 697, 499, 310], "900 K": [943, 745, 546, 350]}, "b": {"300 K": [765, 567, 372, 204], "600 K": [880, 682, 484, 290], "900 K": [924, 726, 528, 330]}, "c": {"300 K": [740, 541, 343, 147], "600 K": [815, 617, 419, 223], "900 K": [863, 664, 466, 269]}}, "conductivity_over_relaxation_time_1e18_per_ohm_m_s": {"300 K": [0.0038, 0.038, 0.37, 3.1], "600 K": [0.0019, 0.019, 0.19, 1.7], "900 K": [0.0013, 0.013, 0.13, 1.2]}, "conductivity_over_relaxation_time_by_axis_1e18_per_ohm_m_s": {"a": {"300 K": [0.00082, 0.0082, 0.08, 0.63], "600 K": [0.00056, 0.0056, 0.056, 0.54], "900 K": [0.00053, 0.0053, 0.053, 0.52]}, "b": {"300 K": [0.00056, 0.0056, 0.055, 0.47], "600 K": [0.00041, 0.0041, 0.041, 0.39], "900 K": [0.00035, 0.0035, 0.035, 0.34]}, "c": {"300 K": [0.01, 0.099, 0.98, 8.2], "600 K": [0.0047, 0.047, 0.46, 4.2], "900 K": [0.003, 0.03, 0.3, 2.8]}}, "fermi_level_below_the_valence_band_top_eV": {"300 K": [-0.18, -0.12, -0.06, 0.01], "600 K": [-0.41, -0.29, -0.17, -0.05], "900 K": [-0.67, -0.49, -0.31, -0.13]}, "conductivity_mass_in_electron_masses": {"300 K": [7.5, 7.5, 7.6, 9.1], "600 K": [15, 15, 15, 17], "900 K": [22, 22, 22, 23]}, "seebeck_mass_in_electron_masses": {"300 K": [6.8, 6.8, 6.8, 6.2], "600 K": [6.7, 6.7, 6.7, 6.6], "900 K": [6.6, 6.6, 6.6, 6.6]}, "highest_power_factor_over_relaxation_time_1e10_W_per_m_K2_s": {"300 K": 7.5, "600 K": 9.6, "900 K": 10}, "doping_at_that_power_factor_per_cm3": {"300 K": 7e+20, "600 K": 1e+21, "900 K": 1e+21}, "seebeck_coefficient_at_that_power_factor_microvolt_per_K": {"300 K": 186, "600 K": 237, "900 K": 287}, "gap_of_these_bands_eV": 2.06}, "structure": {"cell": {"a": 11.381, "b": 7.843, "c": 6.087}, "sites": [["Cs", "8g", 0.1627, 0.1459, 0.25], ["Pb", "4c", 0, 0.5889, 0.25], ["O", "4c", 0, 0.849, 0.25], ["O", "8e", 0.3757, 0, 0]], "relaxed_in": "r²SCAN", "starting_structure": "a calculated one from the Materials Project"}, "ground_state": {"method": "r²SCAN", "program": "dft", "energy_above_hull_meV_per_atom": 0, "magnetic_order": "none"}, "notes_on_the_results": {"notes": ["The holes are so heavy that they may hop rather than move in bands, which the calculation assumes.", "The bands have a gap of 2.06 eV, against a gap of 2.05 eV without spin–orbit coupling.", "Within 0.3 eV of their top, the valence bands have maxima at Γ (one valley), at Γ (one valley, 0.06 eV lower), at the zone-boundary point k = (1, 0, 0) (one valley, 0.06 eV lower), at the zone-boundary point k = (0, 0, 0.5) (one valley, 0.10 eV lower) and further off at other points. Here k is in the reciprocal axes of the conventional cell. Valleys with a barrier of under 15 meV between them count as one.", "The highest power factor is sought among the dopings of 10¹⁷ to 10²¹ per cm³ that give the coefficient the carriers' own sign, and leave the Fermi level within 0.5 eV of the gap. At 600 and 900 K it is still rising at one of those limits."]}, "run_times": {"this_property": ["r²SCAN+SOC single point with band energies, 3 runs (12 atoms, 36 k-points): from 24 s (bands at 14 k-points) to 49 s (bands at 42 k-points) on 4 vCPUs, summing to 1.9 min.", "BoltzTraP2, band interpolation and Boltzmann transport (12 atoms, 12 bands, 60 irreducible k-points): 5 s on 4 vCPUs (AMD EPYC).", "BoltzTraP2, band interpolation and search for valleys (12 atoms, 12 bands, 60 irreducible k-points): 2 s on 4 vCPUs (Intel Xeon).", "Together these used 8.3 vCPU-minutes."]}}